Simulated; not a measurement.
{"material": "amorphous SiO₂/largely crystalline HfO₂ with an oxide layer of 50% C and 50% Dy", "family": "dipole layers between amorphous silica and largely crystalline hafnia", "design": {"dopant": "Dy", "codopant": "C", "share": 50}, "added_cations_1e14_per_cm2": {"C": 3.63, "Dy": 3.63}, "method": "Learned potentials made this structure. NEP89 quenched the two films, and PET-MAD relaxed them, and then, with every mass set to 25 u, melted the middle of the stack at 5000 K, held it at 3200 K for 4.5 ps, cooled it to 1400 K in 9 ps and then to 100 K, and relaxed it. r²SCAN in our DFT code at 500 eV (PAW, Γ point, dipole correction) then relaxed it for up to 12 steps, towards 0.12 eV/Å. Atoms tagged 0 stayed where the potentials put them, and those tagged 2 moved as one body. The undoped stacks' and crystalline oxides' values were calculated beforehand in our DFT code, with the same PAW files. A threshold shift is the vacuum step of a blank, which is the same stack with a layer of HfO₂, less this stack's. The learned potential is poor for open 4f shells, so it melted Y in place of Dy, and only the DFT relaxation tells the two apart. There Dy is trivalent, with its 4f electrons held in the core, so their levels are left out of the gap. In trials with C alone, no chain of bonds joined the silica to the hafnia in 12 of 16 cells. The shift of such a cell is that of two separate faces with the oxide between them, and not of a bonded gate stack. About half of the carbon was free CO₂.", "check_against_measurements": "This method missed its check: for six elements, differences between mean shifts were 0.32 V off, where 0.25 was allowed and predicting no change gives 0.44. That supports a large change's direction, and not its size. The other quantities are unchecked. No measured shift was compared for C. Measured with Dy alone, in other stacks: about −0.25 V from a 1 nm cap, of which an unknown share reached the interface (Van Elshocht et al., Journal of Vacuum Science and Technology B 27, 209, 2009).", "limits": "There is no silicon channel, gate metal or fixed charge, and the layer was put at the interface by hand. The potentials have no explicit long-range electrostatics. PET-MAD's energies favour large dipoles more than r²SCAN's do, so it probably exaggerates differences between layers. The slab's free faces can set its gap. The melt's height is fixed by an assumed volume for each oxide, which the added thickness mostly repeats.", "note": "This is one small glass. Its step scatters from glass to glass by 0.6 to 1.2 V, depending on the layer, so only the mean of many is a prediction. A state's shares are as our DFT code divides it among the atoms, and another division would give other shares.", "caution": "Some of these results are doubtful; see the notes after them.", "zero_of_the_shifts": "The blank only adds HfO₂ to HfO₂, which should shift nothing, yet its vacuum step lies 0.26 ± 0.05 V from that of the stack with no layer, for an unknown cause. So the zero of these shifts is unsure by about that much, and those from the blank were mostly more negative than the measured ones.", "threshold_shift_of_all_cells_V": {"mean": -0.302, "standard_error": 0.087, "cells": 124, "mean_from_the_stack_with_no_layer": -0.033}, "r2SCAN": {"vacuum_step_hafnia_less_silica_eV": -0.946, "slab_gap_eV": 3.439, "highest_filled_state_shares": {"Si": 0.0, "O": 0.92, "Hf": 0.01, "C": 0.0, "Dy": 0.06}, "lowest_empty_state_shares": {"Si": 0.0, "O": 0.37, "Hf": 0.63, "C": 0.0, "Dy": 0.0}, "threshold_shift_V": -0.214, "largest_force_left_eV_per_angstrom": 0.058, "dopants": {"C": {"effective_coordination_number": 2.16, "oxygen_bond_angstrom": 1.189, "share_of_its_oxygens_on_Si": 0.11, "share_of_its_oxygens_on_Hf": 0.11}, "Dy": {"effective_coordination_number": 5.32, "oxygen_bond_angstrom": 2.259, "share_of_its_oxygens_on_Si": 0.29, "share_of_its_oxygens_on_Hf": 0.53}}, "Si_O_Si_bridges": 46, "oxygens_on_one_Si": 4, "O_O_bonds": 0}, "structure_from_the_learned_potentials": {"cell_angstrom": [10.5, 10.5, 30.0], "elements": "Si Si O O Si O Si O Si Si O O O O O O Si O O Si O O Si O O O O O Si O O O O Si O O Si Si O O Si O Si Si O O Si Si O O O O O O Si O O O O O O O Si O O Si O Si Si O O Si O O O O O O Hf O Hf O O O Hf O O O O O O O Hf O O Hf O O O Hf O Hf Hf Hf Hf O Hf O Hf Hf O Hf O O O O O Hf O O Hf Hf O O Hf Hf O O O O O O O O O Hf Hf O O O Hf O Hf Hf O O O C O C Dy Dy O O Dy O O O C O O O O Dy C O", "tags": "0101000011100001110111100100111111100110000111000101011000111001111011102221111221112111112212221111212212212112212121122121211112111222112111121111111111111111111111", "positions_angstrom": [[4.026, 0.804, 6.126], [9.003, 4.164, 10.797], [7.85, 9.579, 5.279], [7.805, 6.746, 9.717], [6.425, 9.243, 6.037], [7.815, 1.216, 8.493], [9.622, 6.257, 5.955], [5.628, 2.714, 8.773], [4.952, 7.806, 10.872], [2.922, 2.446, 10.732], [1.496, 5.444, 11.694], [0.784, 2.546, 5.434], [5.471, 4.987, 5.486], [0.204, 5.222, 5.254], [9.85, 6.064, 7.573], [5.372, 7.681, 9.303], [6.91, 2.049, 9.548], [2.021, 9.946, 9.6], [6.724, 6.075, 7.547], [6.387, 6.456, 9.023], [10.03, 4.578, 9.619], [3.651, 3.798, 10.222], [0.986, 4.09, 12.383], [9.876, 7.841, 5.608], [8.093, 5.905, 5.445], [4.765, 9.365, 11.22], [2.8, 4.302, 5.374], [1.184, 4.244, 7.447], [7.772, 6.822, 11.336], [6.354, 1.005, 10.646], [1.6, 6.177, 9.221], [2.173, 1.941, 9.38], [7.612, 2.172, 13.573], [4.74, 4.036, 9.062], [5.704, 5.154, 9.693], [3.598, 0.368, 7.659], [8.024, 10.09, 8.403], [2.023, 6.642, 10.743], [6.216, 7.18, 11.755], [4.524, 2.376, 5.969], [1.084, 0.961, 5.738], [5.212, 10.276, 5.653], [9.383, 9.387, 5.849], [8.897, 9.473, 11.295], [9.982, 3.531, 11.951], [3.948, 1.381, 11.352], [1.238, 4.073, 5.835], [2.177, 0.593, 8.448], [4.113, 4.438, 7.626], [5.741, 0.364, 13.124], [6.049, 7.687, 5.638], [3.61, 6.91, 11.048], [2.629, 0.649, 5.257], [8.091, 9.499, 9.888], [7.316, 0.631, 13.512], [6.734, 9.429, 7.639], [9.28, 9.691, 7.454], [1.032, 0.646, 7.325], [7.876, 3.154, 10.251], [1.971, 2.855, 11.991], [1.294, 8.001, 11.143], [10.432, 10.447, 5.156], [4.257, 4.004, 6.069], [8.198, 10.328, 12.443], [8.275, 5.322, 11.727], [1.394, 9.634, 11.115], [10.331, 10.091, 10.999], [0.467, 5.274, 8.467], [5.186, 0.386, 11.588], [8.838, 7.924, 11.814], [3.945, 6.206, 15.109], [6.55, 6.152, 5.952], [5.455, 9.782, 24.032], [7.921, 8.362, 22.689], [2.905, 9.905, 24.145], [6.864, 4.743, 14.303], [1.343, 6.645, 20.447], [0.185, 1.124, 22.063], [2.019, 9.945, 18.332], [10.428, 9.933, 24.188], [9.757, 1.359, 23.835], [5.43, 3.961, 17.396], [0.195, 8.315, 22.129], [5.67, 1.701, 16.949], [9.524, 4.696, 23.702], [9.214, 5.546, 16.186], [8.667, 7.913, 18.543], [8.454, 2.782, 16.386], [5.213, 8.357, 21.912], [0.182, 4.515, 22.026], [3.016, 6.563, 24.073], [7.945, 4.51, 22.518], [3.744, 1.407, 20.416], [0.52, 3.022, 23.982], [8.39, 6.388, 24.163], [6.676, 9.967, 22.462], [4.943, 2.914, 20.002], [10.123, 5.861, 18.707], [5.425, 4.816, 22.031], [9.98, 7.168, 17.072], [5.484, 1.306, 22.226], [2.213, 6.524, 18.634], [4.16, 8.245, 23.583], [1.85, 3.018, 22.456], [5.046, 7.961, 19.82], [2.672, 8.272, 22.169], [1.561, 9.968, 22.539], [6.027, 8.513, 18.25], [4.212, 1.059, 23.836], [9.554, 1.186, 20.097], [8.974, 6.388, 21.248], [9.582, 8.038, 23.74], [0.33, 6.448, 24.044], [6.446, 6.602, 20.569], [2.75, 4.81, 22.228], [9.128, 9.682, 20.394], [5.737, 1.749, 24.844], [5.645, 4.756, 19.938], [1.407, 6.639, 16.709], [8.607, 2.968, 24.544], [6.886, 6.337, 22.646], [9.074, 4.423, 20.604], [7.995, 0.878, 23.114], [7.622, 4.449, 19.125], [4.279, 4.946, 23.737], [9.15, 4.136, 17.589], [3.306, 8.32, 18.646], [4.213, 6.068, 19.383], [2.475, 4.543, 18.056], [3.436, 3.023, 23.906], [0.703, 8.353, 18.513], [0.504, 0.917, 18.644], [3.149, 1.282, 18.482], [5.508, 6.775, 24.02], [2.69, 1.154, 22.314], [1.643, 6.472, 22.475], [7.572, 9.552, 18.913], [8.359, 0.812, 18.44], [5.968, 4.301, 24.524], [2.21, 2.74, 20.452], [1.641, 2.777, 18.479], [10.211, 3.24, 19.336], [9.977, 7.699, 20.143], [6.797, 2.816, 23.604], [2.88, 2.643, 15.276], [5.192, 3.999, 12.88], [2.288, 10.222, 20.435], [8.161, 9.131, 15.208], [7.805, 10.441, 15.018], [5.553, 2.82, 17.171], [2.063, 4.466, 15.738], [1.949, 0.939, 14.406], [7.643, 8.201, 14.655], [10.408, 1.579, 14.605], [9.818, 0.881, 16.546], [8.492, 2.533, 21.073], [2.008, 10.263, 12.444], [6.299, 9.929, 20.415], [6.036, 4.344, 13.584], [0.774, 4.355, 13.947], [4.174, 8.51, 15.015], [1.494, 10.412, 16.411], [9.144, 9.054, 16.11], [9.177, 3.365, 14.378], [4.061, 7.368, 15.065], [0.455, 3.278, 16.877]]}, "structure_after_r2SCAN": {"cell_angstrom": [10.5, 10.5, 30.0], "elements": "Si Si O O Si O Si O Si Si O O O O O O Si O O Si O O Si O O O O O Si O O O O Si O O Si Si O O Si O Si Si O O Si Si O O O O O O Si O O O O O O O Si O O Si O Si Si O O Si O O O O O O Hf O Hf O O O Hf O O O O O O O Hf O O Hf O O O Hf O Hf Hf Hf Hf O Hf O Hf Hf O Hf O O O O O Hf O O Hf Hf O O Hf Hf O O O O O O O O O Hf Hf O O O Hf O Hf Hf O O O C O C Dy Dy O O Dy O O O C O O O O Dy C O", "tags": "0101000011100001110111100100111111100110000111000101011000111001111011102221111221112111112212221111212212212112212121122121211112111222112111121111111111111111111111", "positions_angstrom": [[4.026, 0.804, 6.126], [8.975, 4.165, 10.764], [7.85, 9.579, 5.279], [7.791, 6.747, 9.719], [6.425, 9.243, 6.037], [7.815, 1.216, 8.493], [9.622, 6.257, 5.955], [5.628, 2.714, 8.773], [4.931, 7.795, 10.848], [2.903, 2.444, 10.712], [1.472, 5.416, 11.646], [0.784, 2.546, 5.434], [5.471, 4.987, 5.486], [0.204, 5.222, 5.254], [9.85, 6.064, 7.573], [5.35, 7.666, 9.282], [6.898, 2.039, 9.541], [2.009, 9.92, 9.564], [6.724, 6.075, 7.547], [6.377, 6.451, 9.019], [10.018, 4.587, 9.605], [3.631, 3.793, 10.201], [0.944, 4.065, 12.323], [9.876, 7.841, 5.608], [8.093, 5.905, 5.445], [4.727, 9.355, 11.168], [2.8, 4.302, 5.374], [1.184, 4.244, 7.447], [7.753, 6.822, 11.337], [6.327, 0.986, 10.617], [1.609, 6.177, 9.193], [2.142, 1.936, 9.372], [7.512, 2.206, 13.449], [4.738, 4.031, 9.058], [5.696, 5.15, 9.693], [3.598, 0.368, 7.659], [8.024, 10.09, 8.403], [2.014, 6.624, 10.72], [6.192, 7.176, 11.735], [4.524, 2.376, 5.969], [1.084, 0.961, 5.738], [5.212, 10.276, 5.653], [9.383, 9.387, 5.849], [8.88, 9.469, 11.281], [9.953, 3.491, 11.882], [3.922, 1.376, 11.319], [1.238, 4.073, 5.835], [2.177, 0.593, 8.448], [4.113, 4.438, 7.626], [5.691, 0.338, 13.076], [6.049, 7.687, 5.638], [3.593, 6.895, 11.036], [2.629, 0.649, 5.257], [8.076, 9.48, 9.877], [7.256, 0.659, 13.434], [6.734, 9.429, 7.639], [9.28, 9.691, 7.454], [1.032, 0.646, 7.325], [7.842, 3.165, 10.23], [1.941, 2.838, 11.96], [1.265, 7.972, 11.118], [10.432, 10.447, 5.156], [4.257, 4.004, 6.069], [8.179, 10.356, 12.397], [8.272, 5.321, 11.717], [1.376, 9.601, 11.066], [10.318, 10.069, 10.972], [0.467, 5.274, 8.467], [5.147, 0.37, 11.545], [8.812, 7.928, 11.824], [3.794, 6.096, 14.997], [6.55, 6.152, 5.952], [5.263, 9.616, 23.793], [7.728, 8.197, 22.45], [2.713, 9.74, 23.906], [6.773, 4.778, 14.228], [1.151, 6.488, 20.217], [-0.009, 0.966, 21.818], [1.847, 9.799, 18.119], [10.236, 9.768, 23.949], [9.564, 1.193, 23.596], [5.224, 3.724, 17.022], [0.001, 8.157, 21.888], [5.48, 1.456, 16.585], [9.332, 4.531, 23.463], [9.092, 5.403, 15.937], [8.498, 7.766, 18.287], [8.3, 2.672, 16.207], [5.023, 8.209, 21.676], [-0.009, 4.34, 21.791], [2.824, 6.398, 23.834], [7.753, 4.345, 22.279], [3.588, 1.241, 20.196], [0.328, 2.856, 23.743], [8.197, 6.223, 23.924], [6.484, 9.802, 22.223], [4.752, 2.768, 19.745], [9.954, 5.742, 18.451], [5.237, 4.645, 21.784], [9.833, 7.037, 16.829], [5.292, 1.141, 21.987], [2.052, 6.402, 18.431], [3.968, 8.08, 23.344], [1.658, 2.852, 22.217], [4.892, 7.826, 19.577], [2.48, 8.107, 21.93], [1.369, 9.803, 22.3], [5.862, 8.356, 17.993], [4.02, 0.893, 23.597], [9.366, 1.031, 19.867], [8.806, 6.223, 21.032], [9.39, 7.872, 23.501], [0.137, 6.283, 23.805], [6.268, 6.446, 20.332], [2.558, 4.645, 21.989], [8.92, 9.529, 20.159], [5.545, 1.584, 24.605], [5.456, 4.607, 19.694], [1.276, 6.525, 16.499], [8.415, 2.803, 24.305], [6.694, 6.172, 22.406], [8.876, 4.243, 20.4], [7.803, 0.713, 22.875], [7.44, 4.31, 18.909], [4.087, 4.78, 23.498], [8.992, 4.027, 17.397], [3.148, 8.194, 18.437], [4.047, 5.93, 19.126], [2.289, 4.412, 17.899], [3.244, 2.857, 23.668], [0.536, 8.206, 18.298], [0.333, 0.778, 18.431], [2.99, 1.115, 18.271], [5.316, 6.609, 23.781], [2.498, 0.989, 22.076], [1.451, 6.307, 22.236], [7.402, 9.404, 18.659], [8.184, 0.67, 18.21], [5.776, 4.136, 24.285], [2.039, 2.579, 20.224], [1.484, 2.618, 18.265], [10.032, 3.099, 19.126], [9.782, 7.539, 19.907], [6.605, 2.65, 23.365], [2.79, 2.524, 15.248], [5.036, 4.005, 12.895], [2.094, 10.068, 20.207], [8.018, 9.102, 15.06], [7.731, 10.443, 14.922], [5.345, 2.579, 16.802], [1.981, 4.373, 15.637], [1.841, 0.868, 14.311], [7.413, 8.223, 14.512], [10.302, 1.542, 14.422], [9.66, 0.79, 16.341], [8.282, 2.36, 20.847], [2.018, 10.225, 12.374], [6.104, 9.765, 20.158], [5.915, 4.366, 13.552], [0.7, 4.343, 13.872], [3.891, 8.415, 14.931], [1.319, 10.302, 16.21], [9.035, 8.961, 15.905], [9.112, 3.367, 14.277], [3.84, 7.268, 14.974], [0.294, 3.162, 16.673]]}, "notes_on_the_results": {"known_limit": "Where our DFT code holds a lanthanide's 4f shell in the core, it uses pslibrary's PAW files with an added f projector. That projector was set by agreement with VASP, so a repeat in VASP isn't wholly independent. "}, "run_times": ["melt and quench of 2 cells with the learned potential PET-MAD, 64 runs (166 atoms): 3,417 to 6,874 s each on 4 vCPUs (AMD EPYC, Intel Xeon).", "r²SCAN relaxation in our DFT code, 124 runs (166 atoms): 164 to 922 s each on 16 vCPUs (AMD EPYC, Intel Xeon).", "HSE06 single point in our DFT code, 4 runs (166 atoms): 474 to 797 s each on 16 vCPUs (AMD EPYC, Intel Xeon)."]}